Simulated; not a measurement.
{"formula": "C16H15N3O3S", "space_group": "P-1", "property": "spin–orbit splittings at the band edges", "method": {"name": "r²SCAN with spin–orbit coupling", "program": "dft", "known_error": "In our tests on 11 semiconductors with no atom heavier than tellurium, r²SCAN's split-off energies were typically 5% under the measured ones (in Carrier and Wei, arXiv:cond-mat/0403409), while its gaps are usually too narrow, and its spin splittings have had only one test against measurement (Sakano et al., arXiv:1205.3005)."}, "notes": ["The bands, and so the gap, were made self-consistent with spin–orbit coupling, with no atom moved.", "The crystal has an inversion, which with time reversal keeps every level twofold, so no band's spins are split.", "Coordinates of k are in the reciprocal axes of the conventional cell.", "The remaining notes are on the crystal's structure and ground state.", "In a crystal of molecules, the gap in r²SCAN+rVV10 was typically 35 to 45% narrower than by G₀W₀ in our tests."], "structure": {"cell": {"a": 8.079, "b": 9.411, "c": 10.744, "alpha": 97.52, "beta": 105.81, "gamma": 111.82}, "sites": [["C", "2i", 0.0146, 0.3619, 0.3974], ["C", "2i", 0.0209, 0.6088, 0.1441], ["C", "2i", 0.05, 0.1223, 0.1307], ["C", "2i", 0.048, 0.5706, 0.7125], ["C", "2i", 0.0578, 0.0442, 0.7281], ["C", "2i", 0.0816, 0.5433, 0.246], ["C", "2i", 0.0969, 0.9716, 0.8298], ["C", "2i", 0.1301, 0.9793, 0.3356], ["C", "2i", 0.1762, 0.9069, 0.4431], ["C", "2i", 0.1723, 0.4384, 0.9197], ["C", "2i", 0.2343, 0.1417, 0.1917], ["C", "2i", 0.2239, 0.4107, 0.4667], ["C", "2i", 0.2421, 0.6171, 0.7801], ["C", "2i", 0.2762, 0.0719, 0.2951], ["C", "2i", 0.3032, 0.5515, 0.8813], ["C", "2i", 0.4214, 0.0697, 0.8509], ["H", "2i", 0.0148, 0.1777, 0.0514], ["H", "2i", 0.1255, 0.6983, 0.1171], ["H", "2i", 0.1673, 0.1161, 0.6941], ["H", "2i", 0.2209, 0.3891, 1.0003], ["H", "2i", 0.2502, 0.3974, 0.5684], ["H", "2i", 0.2715, 0.3337, 0.4153], ["H", "2i", 0.326, 0.9477, 0.5027], ["H", "2i", 0.3094, 0.654, 0.5268], ["H", "2i", 0.3458, 0.2141, 0.1595], ["H", "2i", 0.344, 0.7068, 0.7517], ["H", "2i", 0.4202, 0.0875, 0.3446], ["H", "2i", 0.3883, 0.0144, 0.7462], ["H", "2i", 0.4542, 0.5885, 0.9303], ["H", "2i", 0.4424, 0.1929, 0.8609], ["H", "2i", 0.4509, 0.9347, 0.0861], ["O", "2i", 0.2723, 0.9843, 0.8964], ["O", "2i", 0.3942, 0.5131, 0.2583], ["O", "2i", 0.4208, 0.7798, 0.3484], ["N", "2i", 0.045, 0.7966, 0.4664], ["N", "2i", 0.1159, 0.7378, 0.5688], ["N", "2i", 0.3421, 0.5757, 0.4736], ["S", "2i", 0.3289, 0.6107, 0.3274]], "relaxed_in": "r²SCAN+rVV10", "starting_structure": "a measured one from the Crystallography Open Database"}, "values": {"r²SCAN_gap_without_the_coupling_eV": 2.05, "r²SCAN_gap_with_the_coupling_eV": 2.05, "valence_top_at": "zone-boundary point k = (−0.5, 0.5, 0.5)", "conduction_bottom_at": "zone-boundary point k = (0.5, −0.5, 0)", "valence_spin_splitting_meV": 0, "valence_spin_splitting_coefficient_α_eV_Å": 0, "conduction_spin_splitting_meV": 0, "conduction_spin_splitting_coefficient_α_eV_Å": 0}, "ground_state": {"method": "r²SCAN+rVV10", "program": "dft", "energy_above_hull_meV_per_atom": 281, "magnetic_order": "none"}, "notes_on_the_results": {"notes": ["Without the coupling, neither edge is a threefold level that lies clear of the other bands, so no split-off energy is given.", "The remaining notes are on the crystal's structure and ground state.", "Its volume ends 7% smaller than in the measured structure from which it began. The calculation leaves out thermal and zero-point expansion."]}, "run_times": {"this_property": ["r²SCAN single point, 2 runs (76 atoms): 7 s (18 k-points) and 21 s (60 k-points) on 16 vCPUs (AMD EPYC).", "r²SCAN single point with band energies, 3 runs (76 atoms, 18 k-points): from 17 s (bands at 46 k-points) to 54 s (bands at 70 k-points) on 16 vCPUs, summing to 92 s.", "r²SCAN+SOC single point with band energies (76 atoms, 18 k-points, with a search for the band edges over many further k-points): 26 s on 16 vCPUs (AMD EPYC).", "Together these used 39 vCPU-minutes."]}}